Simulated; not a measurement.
{"conductor": "NiAl (CsCl type)", "boundary": "Σ5 (210)[001] symmetric tilt boundary", "disorientation_deg": 36.9, "guest": "W in place of Al", "series": ["The resistance that guests add to the Σ5 (210)[001] symmetric tilt boundary of NiAl (CsCl type)", "The resistance that W adds to conductors' grain boundaries"], "method": "Landauer transmission at zero bias between two semi-infinite perfect crystals, from plane-wave PAW DFT in our DFT code, in r²SCAN, PBEsol and LAK (the meta-GGA of Lebeda, Aschebrock and Kümmel), all on one structure. The junction's potential comes from a slab of 78 atoms, with about 15 Å or more of each crystal, k-points that span 38 Å or more, a Gaussian smearing of 0.1 eV and no search for lower electronic states. Each crystal's potential comes from a bulk run of its own. The plane waves fade out smoothly around 480 eV in r²SCAN, 360 eV in PBEsol and 570 eV in LAK. The conductance per area, G, is averaged over the electrons' energies at 300 K, with the atoms at rest, and is summed over 934 inequivalent k-points in r²SCAN, which the program refined. With G₁ and G₂ the perfect crystals' ballistic conductances, the specific resistance is 1/G − (1/G₁ + 1/G₂)/2, a formula that takes the arriving electrons' directions to be randomised. 1 fΩ m² is 10⁻¹⁵ Ω m². Those sizes and methods are of the cell with 5.45 guests per nm². The clean boundary has the same cutoffs, in its own repeat.", "structure_found_by": "The clean boundary is flat, ordered and at 0 K. 932 trials on interatomic potentials, ranked by the learned potential PET-MAD, proposed its forms, at the crystal's own composition. r²SCAN relaxed the best in a periodic bicrystal, whose boundaries are about 14 Å apart, and this is the lowest that ended soundly, or the simplest that ties with it. It was then set between two perfect crystals at r²SCAN's lattice, which were held at the offset of that bicrystal's grains, and r²SCAN relaxed the 21 Å between them again, in a slab with about 7 Å or more of each. At 1.36 guests per nm², a learned potential proposed the guest's sites, r²SCAN relaxed 6 of them, and the lowest sound one was taken. Each denser cell starts from that site in a smaller repeat, with no new search, so it needn't be the lowest form at its coverage, and whether it would form wasn't calculated. Every cell was relaxed as a bicrystal with guests at one of its two boundaries, whose grains could part and slide, and then between perfect crystals as the clean one was. The guests are an ordered array, and not a random one. The dilute guest had no moment over 0.1 μB, so no cell has spin.", "tests": "On 15 ordered grain boundaries in 11 conductors, 25 Å of each crystal in the slab changed the resistance by at most 0.5%. Relaxing a region about 10 Å thicker around each of those boundaries changed its resistance by at most 2%. As a second code, SIESTA with TBtrans repeated 200 of our smaller ordered boundaries in PBEsol, on the same structures and by the same formula. Of those, 95 had a guest, and 183 were drawn at random. It gave no result on 2 more. Our DFT code's whole resistance differed from SIESTA's by a median 1.3%, and by at most 20%. In seven null tests, in which the guest was the host's own atom in a shaken supercell, the resistance came within 1.5% of the clean boundary's, and our margin for a real change is twice that. Without the refined run, what the guests add in the main method moved by a median 0.2% of the clean boundary's resistance, and by at most 3%, in 51 cells of 19 cases. A null test at copper's coherent twin was then 3.6% off, so without that run the margin is 7% at a boundary that reflects under a tenth.", "lab_check": "We found no usable measurement of what a known amount of an impurity adds to a boundary's resistance. On elemental metals' clean boundaries this method missed its lab check, as in earlier studies, since real polycrystals resisted up to several times as much.", "the_dilute_site": {"about": "In r²SCAN, PBEsol and RPBE, on r²SCAN's structures, scaled to each method's lattice, at a fixed length and at 0 K. A negative energy favours the boundary over the guest's lowest such site in the bulk. In 20 tests, twice the area moved such an energy by about 0.04 eV on average (3 to 6% of the mean size), and by 0.2 eV at most. The lab check above isn't of these energies.", "sort": "in place of Al", "distance_from_the_boundary's_plane_A": 0.47, "segregation_energy_eV": {"r²SCAN": -0.93, "PBEsol": -0.82, "RPBE": -0.75}}, "by_coverage": [{"guests_per_nm2": 1.36, "guests'_spacing_along_their_rows_and_between_those_A": [8.6, 8.6], "doubts": ["Some of these results are doubtful; see the notes after them."], "results": {"r²SCAN": {"specific_resistance_fOhm_m2": 1.04, "conductance_per_fOhm_m2": 0.4953, "perfect_crystal's_ballistic_conductance_per_fOhm_m2": 1.02, "percent_of_channels_reflected": 51.3, "program's_estimate_of_the_k_sum's_error_in_the_conductance_percent": 0.8}, "PBEsol": {"specific_resistance_fOhm_m2": 0.995, "conductance_per_fOhm_m2": 0.507, "perfect_crystal's_ballistic_conductance_per_fOhm_m2": 1.02, "percent_of_channels_reflected": 50.4, "program's_estimate_of_the_k_sum's_error_in_the_conductance_percent": 0.9}, "LAK": {"specific_resistance_fOhm_m2": 1.08, "conductance_per_fOhm_m2": 0.4834, "perfect_crystal's_ballistic_conductance_per_fOhm_m2": 1.01, "percent_of_channels_reflected": 52.3, "program's_estimate_of_the_k_sum's_error_in_the_conductance_percent": 0.8}}, "clean_boundary's_specific_resistance_fOhm_m2": {"r²SCAN": 0.817, "PBEsol": 0.783, "LAK": 0.851}, "added_resistance_fOhm_m2": {"r²SCAN": 0.219, "PBEsol": 0.212, "LAK": 0.231}, "added_as_percent_of_the_clean": {"r²SCAN": 27, "PBEsol": 27, "LAK": 27}, "agreement": "All 3 methods with a value have it raise the resistance, by 27%.", "in_r²SCAN": {"guest's_neighbours_within_1.25_times_its_shortest_bonds_A": {"Ni": [2.5, 2.5, 2.6, 2.6, 2.67, 2.67, 3.07], "Al": [2.81, 2.81, 2.87, 2.87, 2.87, 2.87, 3.03]}, "widening_over_the_clean_boundary_A": -0.01, "grains'_slide_from_the_start_A": 0.01, "largest_change_in_a_distance_under_3.5_A_from_the_start_A": 0.01, "guest's_Bader_charge_e": -0.12}, "notes_on_the_results": {"doubts": ["In r²SCAN and PBEsol and LAK this cell or the clean one lacks the second, refined self-consistent run, so their difference is less sure."]}}, {"guests_per_nm2": 2.73, "guests'_spacing_along_their_rows_and_between_those_A": [5.7, 6.4], "doubts": ["Some of these results are doubtful; see the notes after them."], "results": {"r²SCAN": {"specific_resistance_fOhm_m2": 1.27, "conductance_per_fOhm_m2": 0.4447, "perfect_crystal's_ballistic_conductance_per_fOhm_m2": 1.02, "percent_of_channels_reflected": 56.3, "program's_estimate_of_the_k_sum's_error_in_the_conductance_percent": 0.8}, "PBEsol": {"specific_resistance_fOhm_m2": 1.22, "conductance_per_fOhm_m2": 0.4554, "perfect_crystal's_ballistic_conductance_per_fOhm_m2": 1.02, "percent_of_channels_reflected": 55.4, "program's_estimate_of_the_k_sum's_error_in_the_conductance_percent": 0.8}, "LAK": {"specific_resistance_fOhm_m2": 1.32, "conductance_per_fOhm_m2": 0.4336, "perfect_crystal's_ballistic_conductance_per_fOhm_m2": 1.01, "percent_of_channels_reflected": 57.2, "program's_estimate_of_the_k_sum's_error_in_the_conductance_percent": 0.8}}, "clean_boundary's_specific_resistance_fOhm_m2": {"r²SCAN": 0.817, "PBEsol": 0.783, "LAK": 0.851}, "added_resistance_fOhm_m2": {"r²SCAN": 0.448, "PBEsol": 0.434, "LAK": 0.468}, "added_as_percent_of_the_clean": {"r²SCAN": 55, "PBEsol": 55, "LAK": 55}, "agreement": "All 3 methods with a value have it raise the resistance, by 55%.", "in_r²SCAN": {"guest's_neighbours_within_1.25_times_its_shortest_bonds_A": {"Ni": [2.48, 2.48, 2.59, 2.59, 2.65, 2.65], "Al": [2.82, 2.82, 2.85, 2.85, 2.87, 2.87, 3.08]}, "widening_over_the_clean_boundary_A": -0.02, "grains'_slide_from_the_start_A": 0.04, "largest_change_in_a_distance_under_3.5_A_from_the_start_A": 0.16, "guest's_Bader_charge_e": -0.17}, "notes_on_the_results": {"doubts": ["In r²SCAN and PBEsol and LAK this cell or the clean one lacks the second, refined self-consistent run, so their difference is less sure."]}}, {"guests_per_nm2": 5.45, "guests'_spacing_along_their_rows_and_between_those_A": [2.9, 6.4], "doubts": ["Some of these results are doubtful; see the notes after them."], "results": {"r²SCAN": {"specific_resistance_fOhm_m2": 1.55, "conductance_per_fOhm_m2": 0.3953, "perfect_crystal's_ballistic_conductance_per_fOhm_m2": 1.02, "percent_of_channels_reflected": 61.1, "program's_estimate_of_the_k_sum's_error_in_the_conductance_percent": 0.7}, "PBEsol": {"specific_resistance_fOhm_m2": 1.49, "conductance_per_fOhm_m2": 0.4052, "perfect_crystal's_ballistic_conductance_per_fOhm_m2": 1.02, "percent_of_channels_reflected": 60.3, "program's_estimate_of_the_k_sum's_error_in_the_conductance_percent": 0.7}, "LAK": {"specific_resistance_fOhm_m2": 1.62, "conductance_per_fOhm_m2": 0.3834, "perfect_crystal's_ballistic_conductance_per_fOhm_m2": 1.01, "percent_of_channels_reflected": 62.2, "program's_estimate_of_the_k_sum's_error_in_the_conductance_percent": 0.7}}, "clean_boundary's_specific_resistance_fOhm_m2": {"r²SCAN": 0.817, "PBEsol": 0.783, "LAK": 0.851}, "added_resistance_fOhm_m2": {"r²SCAN": 0.73, "PBEsol": 0.706, "LAK": 0.771}, "added_as_percent_of_the_clean": {"r²SCAN": 89, "PBEsol": 90, "LAK": 91}, "agreement": "All 3 methods with a value have it raise the resistance, by 89% to 91%.", "in_r²SCAN": {"guest's_neighbours_within_1.25_times_its_shortest_bonds_A": {"Ni": [2.54, 2.54, 2.64, 2.64, 2.68, 2.68, 3.01], "Al": [2.77, 2.77, 2.83, 2.83], "W": [2.86, 2.86]}, "widening_over_the_clean_boundary_A": -0.03, "grains'_slide_from_the_start_A": 0.1, "largest_change_in_a_distance_under_3.5_A_from_the_start_A": 0.23, "guest's_Bader_charge_e": -0.08}, "notes_on_the_results": {"doubts": ["In r²SCAN and PBEsol and LAK this cell or the clean one lacks the second, refined self-consistent run, so their difference is less sure."]}}], "the_boundary": {"about": "In r²SCAN, for the clean boundary in the periodic bicrystal. A bond joins unlike atoms within 3.1 Å. An atom is disturbed if its neighbours lie, as a root mean square, over a tenth of the shortest bond from their places in either grain.", "lattice_constants_A": [2.864, 2.864, 2.864], "energy_J_m2": 1.189, "excess_volume_A3_per_A2": 0.34, "repeat's_area_A2": 18.3, "the_boundary's_plane_is": "no mirror or glide plane", "disturbed_atoms_per_nm2": 43.6, "net_bonds_missing_per_nm2": 27.3, "shortest_distances_A": {"bicrystal": {"Al–Al": 2.8, "Al–Ni": 2.37, "Ni–Ni": 2.48}, "bulk": {"Al–Al": 2.86, "Al–Ni": 2.48, "Ni–Ni": 2.86}}}, "structure_at_5.45_guests_per_nm2": {"guest's_place_among_the_atoms_between_counted_from_0": 15, "repeat_in_the_plane_A": [[2.8638, 0.0, 0.0], [0.0, 6.4036, 0.0]], "lower_crystal": {"fills_the_heights_below_A": 4.266, "vectors_A": [[2.8638, 0.0, 0.0], [0.0, 6.4036, 0.0], [0.0, -2.5614, 1.2807]], "atoms_A": [["Ni", -0.717, 4.912, 5.227], ["Al", 0.715, 4.272, 7.148]]}, "atoms_between_A": [["Al", 0.715, 2.993, 4.582], ["Ni", 2.147, 4.917, 5.22], ["Al", 0.715, 0.424, 5.88], ["Ni", 2.147, 2.353, 6.486], ["Al", 0.715, 4.281, 7.143], ["Ni", 2.147, 6.187, 7.836], ["Al", 0.715, 1.719, 8.401], ["Ni", 2.147, 3.641, 9.05], ["Al", 0.715, 5.525, 9.765], ["Ni", 2.147, 1.092, 10.3], ["Al", 0.716, 3.014, 10.969], ["Ni", 2.148, 4.802, 11.855], ["Al", 0.716, 0.409, 12.177], ["Ni", 2.148, 2.354, 12.782], ["Ni", 2.148, 6.283, 13.967], ["W", 0.716, 4.187, 14.033], ["Al", 2.148, 2.021, 15.155], ["Ni", 0.716, 0.102, 15.947], ["Al", 2.148, 4.592, 16.372], ["Ni", 0.716, 2.671, 17.026], ["Al", 2.148, 0.763, 17.772], ["Ni", 0.716, 5.209, 18.341], ["Al", 2.148, 3.301, 18.981], ["Ni", 0.716, 1.393, 19.681], ["Al", 2.148, 5.866, 20.28], ["Ni", 0.716, 3.952, 20.899], ["Al", 2.148, 2.032, 21.577], ["Ni", 0.716, 0.098, 22.212], ["Al", 2.148, 4.582, 22.837], ["Ni", 0.716, 2.665, 23.497], ["Al", 2.148, 0.746, 24.125], ["Ni", 0.716, 5.232, 24.763]], "upper_crystal": {"fills_the_heights_above_A": 25.084, "vectors_A": [[-2.8638, 0.0, 0.0], [0.0, -6.4036, 0.0], [0.0, 2.5614, 1.2807]], "atoms_A": [["Ni", 3.58, 1.391, 19.641], ["Al", 2.148, 2.032, 21.562]]}}, "run_times": ["r²SCAN relaxation between two leads, in our DFT code (54 atoms): 8 s on one H200.", "r²SCAN relaxation of a bicrystal and its third vector, in our DFT code, 2 runs (88 to 176 atoms): 15 to 16 s each on one H100.", "r²SCAN relaxation of a bicrystal and its third vector, in our DFT code, 2 runs (88 to 176 atoms): 36 to 45 s each on 32 vCPUs (AMD EPYC, Intel Xeon).", "r²SCAN relaxation between two leads, in our DFT code, 3 runs (54 to 216 atoms): 36 to 491 s each on 32 vCPUs (AMD EPYC).", "r²SCAN transmission in our DFT code, 2 runs (156 to 312 atoms): 94 to 232 s each on one H100.", "PBEsol transmission in our DFT code, 2 runs (156 to 312 atoms): 74 to 169 s each on one H100.", "LAK transmission in our DFT code, 3 runs (78 to 312 atoms): 55 to 712 s each on one H100.", "r²SCAN transmission in our DFT code, 2 runs (78 atoms): 545 to 603 s each on 32 vCPUs (AMD EPYC 9755, Intel Xeon).", "PBEsol transmission in our DFT code, 2 runs (78 atoms): 381 to 389 s each on 32 vCPUs (AMD EPYC, Intel Xeon).", "r²SCAN relaxation of a bicrystal and its third vector, in our DFT code, 2 runs (44 atoms): 28 to 57 s each on 16 vCPUs (AMD EPYC, Intel Xeon 6975P-C).", "LAK transmission in our DFT code (78 atoms): 1,352 s on 32 vCPUs (Intel Xeon)."]}